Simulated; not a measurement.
{"formula": "LiAu2Br5", "space_group": "P1", "property": "one free layer's structure and bands, and the energy to peel it off the crystal", "method": {"name": "r²SCAN+rVV10, with HSE06 for the gap that is marked so", "program": "dft", "known_error": "In our tests its exfoliation energies lay within the wide scatter of measurements for three crystals and 35% under the one measurement for a fourth, the gaps of 11 monolayers were on average a fifth narrower than tunnelling spectra give on a substrate (which itself narrows them), and the ionisation energies of three dichalcogenides were within 0.15 eV of the usual values on a substrate, so that with the narrow gaps their affinities came out 0.4 to 0.6 eV too large, while wide-gap BN's ionisation energy was 1.5 eV too small. Those tests were all without HSE06."}, "notes": ["Here k is in the reciprocal vectors of the layer's cell.", "The layer is polar, so its ionisation energies and affinities are for its lower face and then its upper one, by the heights in its structure.", "The layer's other figures leave out spin–orbit coupling.", "The layer was relaxed with about 14 Å of vacuum between its images, keeping its symmetry, and wasn't tested for distortions or unstable vibrations. Its cell is converged to about 0.3% by its stress, with any steps made between relaxations in fixed cells.", "The space group and the ground state are the bulk crystal's, as are the sizes of the errors in the later notes, though their warnings about the method hold for the layer too."], "caution": "Some of these results are doubtful; see the notes after them.", "structure": {"free_layer": {"layer_group_in_its_standard_setting": "p1", "cell": {"a": 6.803, "b": 6.436, "gamma": 99.12}, "columns": ["element", "x", "y", "height_Å"], "atoms": [["Li", 0.9987, 0.986, -0.021], ["Au", 0.0992, 0.4962, -1.69], ["Au", 0.5267, 0.9117, 0.231], ["Br", 0.8803, 0.1722, -2.019], ["Br", 0.3074, 0.8368, -1.756], ["Br", 0.7333, 0.6504, -0.502], ["Br", 0.3195, 0.1713, 0.996], ["Br", 0.7639, 0.0157, 2.019]], "relaxed_in": "r²SCAN+rVV10"}, "bulk_crystal": {"cell": {"a": 6.676, "b": 6.626, "c": 7.115, "alpha": 103.91, "beta": 124.64, "gamma": 97.45}, "sites": [["Li", "1a", 0, 0, 0], ["Au", "1a", 0.6898, 0.1637, 0.2884], ["Au", "1a", 0.905, 0.4989, 0.959], ["Br", "1a", 0.1508, 0.2787, 0.8784], ["Br", "1a", 0.4103, 0.9694, 0.3489], ["Br", "1a", 0.7224, 0.7637, 0.0816], ["Br", "1a", 0.7766, 0.6235, 0.6213], ["Br", "1a", 1.0362, 0.3789, 0.3071]], "relaxed_in": "r²SCAN+rVV10", "starting_structure": "a calculated one from the Alexandria database"}}, "values": {"exfoliation_energy_meV_per_Å2": 13.6, "exfoliation_energy_meV_per_atom": 75, "layer_band_gap_eV": 1.36, "layer_gap_is_direct": null, "layer_least_direct_gap_eV": 1.43, "layer_least_direct_gap_at": "k = (0.5, −0.5)", "layer_band_gap_hse06_eV": 2.06, "layer_band_gap_with_spin_orbit_eV": 1.27, "layer_ionisation_energy_eV": [6.9, 7.04], "layer_electron_affinity_eV": [5.54, 5.68], "layer_step_in_vacuum_level_eV": 0.15, "layer_magnetic_order": "none", "layer_thickness_between_outermost_nuclei_Å": 4.04, "layer_strain_when_freed_percent": {"least": -4.1, "greatest": 2.8}, "layer_spacing_in_the_crystal_Å": 5.4, "shortest_contact_between_layers_Å": 3.12}, "ground_state": {"method": "r²SCAN+rVV10", "program": "dft", "energy_above_hull_meV_per_atom": 90, "magnetic_order": "none"}, "notes_on_the_results": {"notes": ["The layer's gap comes out indirect, with its valence top at k = (0, 0.5) and its conduction bottom at k = (0.5, 0), but by under 0.1 eV, too little for the method to settle.", "In HSE06, by the DFT code, at the same positions and without spin–orbit coupling or a dipole correction, the layer's gap is 2.06 eV, direct or nearly so. The crystal's gap in HSE06 is 1.23 eV.", "In the DFT code's r²SCAN+rVV10, with no dipole correction, the layer's gap is 1.27 eV with spin–orbit coupling and 1.36 eV without.", "The shortest contact between the crystal's layers is Au–Br, which may be partly a chemical bond, unlike those in the van der Waals crystals of our tests.", "The remaining notes are on the crystal's structure and ground state.", "The crystal's relaxation moved far from the starting structure.", "In our tests on compounds of Rh, Ir, Pd, Pt or Au with oxygen or a halogen, so narrow a gap in r²SCAN+rVV10 was typically 45 to 65% narrower than HSE06's, which may itself be too wide."]}, "run_times": {"this_property": ["r²SCAN+rVV10 single point, 12 runs (8 atoms, 175 k-points): 5 to 16 s each on 16 vCPUs, summing to 2.3 min.", "r²SCAN+rVV10 single point, 3 runs (8 atoms, cell with vacuum): from 26 s (9 k-points) to 41 s (25 k-points) on 4 vCPUs (Intel Xeon), summing to 1.8 min.", "r²SCAN+rVV10 relaxation in a fixed cell, 8 runs (8 atoms, 25 k-points, cell with vacuum): from 8 s (5 steps) to 37 s (7 steps) on 16 vCPUs, summing to 2.4 min.", "r²SCAN+rVV10 single point with band energies, 4 runs (8 atoms, cell with vacuum): from 10 s (16 k-points, bands at 54 k-points) to 42 s (12 k-points, bands at 108 k-points) on 16 vCPUs, summing to 99 s.", "HSE06 single point with band energies (8 atoms, 12 k-points, bands at 3 k-points, cell with vacuum): 21 s on 32 vCPUs (Intel Xeon).", "HSE06 single point with band energies (8 atoms, 80 k-points, bands at 3 k-points): 16 s on 16 vCPUs (AMD EPYC).", "r²SCAN+rVV10+SOC single point with band energies (8 atoms, 9 k-points, bands at 14 k-points, cell with vacuum): 10 s on 16 vCPUs (AMD EPYC).", "Together these used 2.1 vCPU-hours."]}}